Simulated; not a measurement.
{"series": "Crystals in Pm-3m with 1 C, 1 In and 3 X in the primitive cell: Hall coefficients", "what_changes": "the element X, and at times its site or the structure's type", "about": "These values are gathered from the members' own records, and the series may have further members that aren't given here. A pair of members is compared in the methods that have both. The methods disagree on it if two put it in opposite orders, each by more than any stated margin, and it's otherwise too close to tell if one is within that margin. Signs are counted likewise. A percentage is null where the mean size is within the margin. Agreement between methods doesn't show that they're right.", "quantities": [{"quantity": "the mean weak-field Hall coefficient at 295 K, for equal mean free paths, in 1e-10 m³/C", "methods_and_checks": ["Plane-wave PAW DFT, on perfect crystals at zero pressure, some of which may really be disordered, or stable only at another pressure or temperature. The main method is r²SCAN. Every method takes the main one's 0 K lattice. The transport is semiclassical, and the scattering isn't calculated: all states are assumed to have equal paths. The mean is a third of the Hall tensor's trace, and is negative for electrons. Our Hall coefficients missed their lab check, which was fixed beforehand for equal paths. In 15 nonmagnetic compounds at room temperature, two of them silicides and none an aluminide, the main method's differed from the measured ones by a median 59%, with one sign wrong, and 5 of 14 elements' signs were wrong too. For equal times the compounds' differed by 57%, with no sign wrong. With the phonons' own scattering they differed by 39%, with no sign wrong, in the 14 that gave a value. Most of the measurements are of films or were read off figures, and three doubtful ones were left out. Other studies of three of our worst misses, which we looked for only afterwards, differ from those used by up to tenfold and lie nearer to ours, so these figures may overstate our errors up to twofold."], "members": [{"member": "Sc3InC (Pm-3m)", "note": "In r²SCAN, PBEsol, LAK, HSE06 and r²SCAN with spin–orbit coupling its Fermi surface is small, so a slight shift of its bands or slight doping could change these values greatly.", "r²SCAN": -147.0, "PBEsol": -133.0, "LAK": -124.0, "HSE06": -164.0, "r²SCAN with spin–orbit coupling": -157.0}, {"member": "Ti3InC (Pm-3m)", "note": "In HSE06 the program warned of a possible lower state, with a gap or unpaired spins, though true metals can get that warning too. None was searched for.", "r²SCAN": 2.23, "PBEsol": 2.16, "LAK": 2.29, "HSE06": 2.38, "r²SCAN with spin–orbit coupling": 2.23}, {"member": "Y3InC (Pm-3m)", "note": "In r²SCAN, PBEsol, LAK, HSE06 and r²SCAN with spin–orbit coupling its Fermi surface is small, so a slight shift of its bands or slight doping could change these values greatly.", "r²SCAN": -194.0, "PBEsol": -139.0, "LAK": -159.0, "HSE06": -201.0, "r²SCAN with spin–orbit coupling": -214.0}, {"member": "La3InC (Pm-3m)", "note": "In r²SCAN its bands' parts of the mean Hall coefficient for equal paths nearly cancel, so unequal scattering could change even its sign. In LAK and HSE06 the Hall tensor's terms change sharply with energy, which our row of energies may not resolve, so at 295 K it may be 10% off or more.", "r²SCAN": 5.72, "PBEsol": 3.44, "LAK": 5.36, "HSE06": 5.8, "r²SCAN with spin–orbit coupling": 10.4}], "agreement": {"margin": 0.05, "all methods": {"on_each_member's_sign": {"agree": 4, "disagree": 0}, "on_each_pair's_order": {"agree": 6, "disagree": 0}}, "PBEsol against r²SCAN": {"on_each_member's_sign": {"agree": 4, "disagree": 0}, "on_each_pair's_order": {"agree": 6, "disagree": 0}, "mean_difference": 16.7, "mean_absolute_difference_as_percent_of_the_mean_size": 20.4, "mean_absolute_difference_in_changes_between_members_as_percent_of_their_mean_size": 24.8}, "LAK against r²SCAN": {"on_each_member's_sign": {"agree": 4, "disagree": 0}, "on_each_pair's_order": {"agree": 6, "disagree": 0}, "mean_difference": 14.4, "mean_absolute_difference_as_percent_of_the_mean_size": 16.7, "mean_absolute_difference_in_changes_between_members_as_percent_of_their_mean_size": 17.2}, "HSE06 against r²SCAN": {"on_each_member's_sign": {"agree": 4, "disagree": 0}, "on_each_pair's_order": {"agree": 6, "disagree": 0}, "mean_difference": -5.94, "mean_absolute_difference_as_percent_of_the_mean_size": 6.9, "mean_absolute_difference_in_changes_between_members_as_percent_of_their_mean_size": 7.8}, "r²SCAN with spin–orbit coupling against r²SCAN": {"on_each_member's_sign": {"agree": 4, "disagree": 0}, "on_each_pair's_order": {"agree": 6, "disagree": 0}, "mean_difference": -6.33, "mean_absolute_difference_as_percent_of_the_mean_size": 9.9, "mean_absolute_difference_in_changes_between_members_as_percent_of_their_mean_size": 11.2}}}, {"quantity": "the mean weak-field Hall coefficient at 295 K, for equal relaxation times, in 1e-10 m³/C", "methods_and_checks": ["Plane-wave PAW DFT, on perfect crystals at zero pressure, some of which may really be disordered, or stable only at another pressure or temperature. The main method is r²SCAN. Every method takes the main one's 0 K lattice. The transport is semiclassical, and the scattering isn't calculated: all states are assumed to have equal times. The mean is a third of the Hall tensor's trace, and is negative for electrons. Our Hall coefficients missed their lab check, which was fixed beforehand for equal paths. In 15 nonmagnetic compounds at room temperature, two of them silicides and none an aluminide, the main method's differed from the measured ones by a median 59%, with one sign wrong, and 5 of 14 elements' signs were wrong too. For equal times the compounds' differed by 57%, with no sign wrong. With the phonons' own scattering they differed by 39%, with no sign wrong, in the 14 that gave a value. Most of the measurements are of films or were read off figures, and three doubtful ones were left out. Other studies of three of our worst misses, which we looked for only afterwards, differ from those used by up to tenfold and lie nearer to ours, so these figures may overstate our errors up to twofold."], "members": [{"member": "Sc3InC (Pm-3m)", "note": "In r²SCAN, PBEsol, LAK, HSE06 and r²SCAN with spin–orbit coupling its Fermi surface is small, so a slight shift of its bands or slight doping could change these values greatly.", "r²SCAN": -164.0, "PBEsol": -236.0, "LAK": -119.0, "HSE06": -131.0, "r²SCAN with spin–orbit coupling": -177.0}, {"member": "Ti3InC (Pm-3m)", "note": "In HSE06 the program warned of a possible lower state, with a gap or unpaired spins, though true metals can get that warning too. None was searched for.", "r²SCAN": 1.97, "PBEsol": 1.87, "LAK": 2.05, "HSE06": 2.13, "r²SCAN with spin–orbit coupling": 1.97}, {"member": "Y3InC (Pm-3m)", "note": "In r²SCAN, PBEsol, LAK, HSE06 and r²SCAN with spin–orbit coupling its Fermi surface is small, so a slight shift of its bands or slight doping could change these values greatly.", "r²SCAN": -271.0, "PBEsol": -443.0, "LAK": -186.0, "HSE06": -198.0, "r²SCAN with spin–orbit coupling": -307.0}, {"member": "La3InC (Pm-3m)", "note": "In r²SCAN its bands' parts of the mean Hall coefficient for equal paths nearly cancel, so unequal scattering could change even its sign. In LAK and HSE06 the Hall tensor's terms change sharply with energy, which our row of energies may not resolve, so at 295 K it may be 10% off or more.", "r²SCAN": 14.7, "PBEsol": 7.77, "LAK": 17.8, "HSE06": 16.4, "r²SCAN with spin–orbit coupling": 17.2}], "agreement": {"margin": 0.05, "all methods": {"on_each_member's_sign": {"agree": 4, "disagree": 0}, "on_each_pair's_order": {"agree": 6, "disagree": 0}}, "PBEsol against r²SCAN": {"on_each_member's_sign": {"agree": 4, "disagree": 0}, "on_each_pair's_order": {"agree": 6, "disagree": 0}, "mean_difference": -62.8, "mean_absolute_difference_as_percent_of_the_mean_size": 55.6, "mean_absolute_difference_in_changes_between_members_as_percent_of_their_mean_size": 56.8}, "LAK against r²SCAN": {"on_each_member's_sign": {"agree": 4, "disagree": 0}, "on_each_pair's_order": {"agree": 6, "disagree": 0}, "mean_difference": 33.3, "mean_absolute_difference_as_percent_of_the_mean_size": 29.5, "mean_absolute_difference_in_changes_between_members_as_percent_of_their_mean_size": 29.0}, "HSE06 against r²SCAN": {"on_each_member's_sign": {"agree": 4, "disagree": 0}, "on_each_pair's_order": {"agree": 6, "disagree": 0}, "mean_difference": 27.0, "mean_absolute_difference_as_percent_of_the_mean_size": 23.9, "mean_absolute_difference_in_changes_between_members_as_percent_of_their_mean_size": 24.4}, "r²SCAN with spin–orbit coupling against r²SCAN": {"on_each_member's_sign": {"agree": 4, "disagree": 0}, "on_each_pair's_order": {"agree": 6, "disagree": 0}, "mean_difference": -11.6, "mean_absolute_difference_as_percent_of_the_mean_size": 11.4, "mean_absolute_difference_in_changes_between_members_as_percent_of_their_mean_size": 12.6}}}, {"quantity": "the mean weak-field Hall coefficient at 295 K, for the phonons' own scattering, in 1e-10 m³/C", "methods_and_checks": ["Plane-wave PAW DFT, on perfect crystals at zero pressure, some of which may really be disordered, or stable only at another pressure or temperature. The main method is r²SCAN. The linearised Boltzmann equation was solved at 295 K, at each functional's own 0 K lattice and without spin–orbit coupling, with harmonic phonons and their couplings from density-functional perturbation theory. It leaves out thermal expansion, anharmonicity, defects and all other scattering. The mean is a third of the Hall tensor's trace, and is negative for electrons. Our Hall coefficients missed their lab check, which was fixed beforehand for equal paths. In 15 nonmagnetic compounds at room temperature, two of them silicides and none an aluminide, the main method's differed from the measured ones by a median 59%, with one sign wrong, and 5 of 14 elements' signs were wrong too. For equal times the compounds' differed by 57%, with no sign wrong. With the phonons' own scattering they differed by 39%, with no sign wrong, in the 14 that gave a value. Most of the measurements are of films or were read off figures, and three doubtful ones were left out. Other studies of three of our worst misses, which we looked for only afterwards, differ from those used by up to tenfold and lie nearer to ours, so these figures may overstate our errors up to twofold."], "members": [{"member": "Sc3InC (Pm-3m)", "note": "In r²SCAN, PBEsol, LAK, HSE06 and r²SCAN with spin–orbit coupling its Fermi surface is small, so a slight shift of its bands or slight doping could change these values greatly.", "r²SCAN": -69.6}, {"member": "Ti3InC (Pm-3m)", "note": "In HSE06 the program warned of a possible lower state, with a gap or unpaired spins, though true metals can get that warning too. None was searched for.", "r²SCAN": 2.1}]}, {"quantity": "the transverse magnetoresistance at 295 K, in 10 T and for a path of 10 nm, in %", "methods_and_checks": ["Plane-wave PAW DFT, on perfect crystals at zero pressure, some of which may really be disordered, or stable only at another pressure or temperature. The main method is r²SCAN. Every method takes the main one's 0 K lattice. The transport is semiclassical, and the scattering isn't calculated: all states are assumed to have equal paths. It's a mean over three axes at right angles, and has no lab check."], "members": [{"member": "Sc3InC (Pm-3m)", "note": "In r²SCAN, PBEsol, LAK, HSE06 and r²SCAN with spin–orbit coupling its Fermi surface is small, so a slight shift of its bands or slight doping could change these values greatly.", "r²SCAN": 5.2, "PBEsol": 5.6, "LAK": 4.7, "HSE06": 5.0, "r²SCAN with spin–orbit coupling": 5.0}, {"member": "Ti3InC (Pm-3m)", "note": "In HSE06 the program warned of a possible lower state, with a gap or unpaired spins, though true metals can get that warning too. None was searched for.", "r²SCAN": 0.23, "PBEsol": 0.24, "LAK": 0.21, "HSE06": 0.23, "r²SCAN with spin–orbit coupling": 0.23}, {"member": "Y3InC (Pm-3m)", "note": "In r²SCAN, PBEsol, LAK, HSE06 and r²SCAN with spin–orbit coupling its Fermi surface is small, so a slight shift of its bands or slight doping could change these values greatly.", "r²SCAN": 7.0, "PBEsol": 7.4, "LAK": 6.4, "HSE06": 6.8, "r²SCAN with spin–orbit coupling": 6.4}, {"member": "La3InC (Pm-3m)", "r²SCAN": 5.7, "PBEsol": 3.8, "LAK": 6.9, "HSE06": 6.6, "r²SCAN with spin–orbit coupling": 4.5}], "agreement": {"margin": 0.01, "all methods": {"on_each_member's_sign": {"agree": 4, "disagree": 0}, "on_each_pair's_order": {"agree": 4, "disagree": 2}}, "PBEsol against r²SCAN": {"on_each_member's_sign": {"agree": 4, "disagree": 0}, "on_each_pair's_order": {"agree": 5, "disagree": 1}, "mean_difference": -0.273, "mean_absolute_difference_as_percent_of_the_mean_size": 14.9, "mean_absolute_difference_in_changes_between_members_as_percent_of_their_mean_size": 35.0}, "LAK against r²SCAN": {"on_each_member's_sign": {"agree": 4, "disagree": 0}, "on_each_pair's_order": {"agree": 5, "disagree": 1}, "mean_difference": 0.02, "mean_absolute_difference_as_percent_of_the_mean_size": 12.8, "mean_absolute_difference_in_changes_between_members_as_percent_of_their_mean_size": 28.3}, "HSE06 against r²SCAN": {"on_each_member's_sign": {"agree": 4, "disagree": 0}, "on_each_pair's_order": {"agree": 6, "disagree": 0}, "mean_difference": 0.125, "mean_absolute_difference_as_percent_of_the_mean_size": 7.2, "mean_absolute_difference_in_changes_between_members_as_percent_of_their_mean_size": 16.8}, "r²SCAN with spin–orbit coupling against r²SCAN": {"on_each_member's_sign": {"agree": 4, "disagree": 0}, "on_each_pair's_order": {"agree": 5, "disagree": 1}, "mean_difference": -0.5, "mean_absolute_difference_as_percent_of_the_mean_size": 11.0, "mean_absolute_difference_in_changes_between_members_as_percent_of_their_mean_size": 19.2}}}]}